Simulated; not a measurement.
{"formula": "FeSn3", "space_group": "Cmce", "property": "Mössbauer parameters", "of": {"nucleus": "119Sn"}, "method": {"name": "r²SCAN", "program": "dft", "known_error": "In our tests its isomer shifts missed 27 measured ones by 0.12 mm/s on average, and its splittings were typically a quarter off, and too large for tin(II)."}, "notes": ["The parameters are for atoms at rest. Velocities are for the γ ray of 23.87 keV. The splitting has the sign of eQVzz, for the excited level's tabulated quadrupole moment Q of −132 mb (Stone, IAEA, INDC(NDS)-0833, 2021). A site's number counts its element's sites in the structure's order.", "The hyperfine field rests on the calculated magnetic order, leaves out its orbital and dipolar parts, and isn't given as a value. At Sb in Pd₂MnSb it was 15% too large (Phys. Rev. C 13, OSTI 7362589).", "The isomer shift is against CaSnO₃ or SnO₂, from the density at the nucleus by a straight line that is fitted to the measured shifts of 27 sites. How well it ranks similar crystals hasn't been tested.", "Spin–orbit coupling is left out, which can move the gradients at and beside Sn. In our tests it moved some heavy elements' by next to nothing, and Bi's in Bi₂Se₃ by over half.", "The gradients are those of the magnetic state, whose order, uneven filling of the orbitals or slight distortion can give a site a gradient or an asymmetry that the structure's symmetry forbids.", "The remaining notes are on the crystal's structure and ground state.", "r²SCAN puts the magnetic metals Cr, Fe and Co too low in energy beside many of their compounds, so one that has been made can seem unstable, most of all where that element is among its competing phases. r²SCAN puts grey tin, the reference for Sn, about 0.1 eV per atom too far below white tin, the metal (against the real difference in Mehl et al., arXiv:2010.07168). So a metal's formation energy can be about 0.1 eV too high for each Sn atom, as our fit to measured intermetallics also finds, with a wide scatter. That changes its energy above the hull only where elemental Sn is a competing phase.", "r²SCAN can give a metal moments that are too large, or that the real one lacks, and can choose the wrong order."], "caution": "The crystal's structure or ground state is in some doubt; see the notes after the results.", "structure": {"cell": {"a": 17.65, "b": 6.434, "c": 6.437}, "sites": [["Fe", "8d", 0.0721, 0, 0], ["Sn", "8f", 0, 0.1571, 0.343], ["Sn", "16g", 0.1646, 0.238, 0.7358]], "relaxed_in": "r²SCAN", "starting_structure": "a calculated one from the Open Quantum Materials Database"}, "values": {"sites": {"Sn1": {"isomer_shift_mm_per_s": 2.09, "quadrupole_splitting_mm_per_s": -1.11, "Vzz_1e21_V_per_m2": 12.3, "asymmetry": 0.75, "Vzz_axis": "along a", "contact_hyperfine_field_T": null}, "Sn2": {"isomer_shift_mm_per_s": 2.33, "quadrupole_splitting_mm_per_s": -0.95, "Vzz_1e21_V_per_m2": 11.0, "asymmetry": 0.51, "Vzz_axis": "at 88° to its shortest bond (to Fe)", "contact_hyperfine_field_T": null}}, "mean_isomer_shift_mm_per_s": 2.25}, "ground_state": {"method": "r²SCAN", "program": "dft", "energy_above_hull_meV_per_atom": 160, "magnetic_order": "ferromagnetic"}, "notes_on_the_results": {"notes": ["At Sn1 the calculation gives a contact hyperfine field of +6.0 T, counted as positive along the crystal's net spin moment.", "At Sn2 the calculation gives a contact hyperfine field of +45.1 T, counted as positive along the crystal's net spin moment.", "By Löwdin's projections, Sn1's valence shell holds 1.49 s and 2.70 p electrons, of which the p orbital along the axis of Vzz holds 0.80 electrons, and the two across it 0.95 each on average; Sn2's valence shell holds 1.54 s and 2.57 p electrons, of which the p orbital along the axis of Vzz holds 0.79 electrons, and the two across it 0.89 each on average. These counts move charge from anions to cations, so they compare only between sites with like neighbours, and to about 0.03 electron. In our tests an imbalance of under 0.2 electron followed the gradient poorly. In a few test crystals an s electron was worth about +3.6 mm/s of shift, and a p electron −0.4.", "The remaining notes are on the crystal's structure and ground state.", "The crystal's relaxation moved far from the starting structure."]}, "run_times": {"this_property": ["r²SCAN single point with electric field gradients, 2 runs (16 atoms, spin-polarised): 77 s (270 k-points) and 1.9 min (560 k-points) on 16 vCPUs (AMD EPYC).", "r²SCAN single point (16 atoms, 288 k-points, spin-polarised): 72 s on 16 vCPUs (AMD EPYC).", "Together these used 70 vCPU-minutes."]}}